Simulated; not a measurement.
{"formula": "Na3PdO4", "space_group": "P2/c", "property": "relaxed structure and formation energy", "method": {"name": "r²SCAN", "program": "dft", "known_error": "On oxides and halides in our tests, it missed measured formation enthalpies by 0.07 eV per atom and volumes by 1% on average. Its competing phases and elements may have used any of our builds. Put on one zero, their energies agreed within 0.13 meV per atom in nine of ten, but about one magnetic run in fifty ended in another state."}, "notes": ["A learned potential took the relaxation's first steps, and DFT finished it. No distortion of lower symmetry was looked for, except any that an order of spins or orbitals brings, so the crystal may be unstable against one.", "The hull is built from a list of measured and predicted phases of these elements, in the same method. Most of those were relaxed by a learned potential and then loosely by DFT, which in a few left the potential's cell as it was.", "In our tests the cohesive energies of 22 transition metals missed by 0.4 eV per atom on average, and a compound carries its elements' errors in proportion.", "The states at the Fermi level are averaged over about 0.1 eV.", "A label such as Na1 counts that element's sites, in the structure's order.", "The formation energy is relative to bcc Na, fcc Pd (ferromagnetic in r²SCAN, unlike the real metal; the moments lower that metal by about 10 meV per Pd atom) and O₂ molecules.", "Our list of phases has no other structure of this formula, so none was compared.", "Without a U, r²SCAN can turn an insulating oxide or halide with moments into a metal.", "r²SCAN can give a metal moments that are too large, or that the real one lacks, and can choose the wrong order."], "values": {"formation_energy_eV_per_atom": -1.165, "energy_above_hull_meV_per_atom": 73, "cohesive_energy_eV_per_atom": 3.5, "band_gap_eV": 0.0, "states_at_fermi_level_per_eV_per_atom": 0.53, "unenhanced_sommerfeld_coefficient_mJ_per_K2_per_mol_of_atoms": 1.24, "density_g_per_cm3": 4.31, "volume_Å3_per_atom": 11.52, "magnetic_order": "ferromagnetic", "kind_of_order_is_decided_in_this_method": true, "net_moment_μB_per_formula_unit": 1.0, "dimensions_of_bonding": 3, "is_polar": false, "nearest_neighbours_Å": {"Pd–O": 1.95, "Na–O": 2.26}, "neighbours": {"Na1": "6 O (2 at 2.26, 2 at 2.28 and 2 at 2.50 Å) [NaO₆ octahedron, uneven bonds, angles 77 to 105°]", "Na2": "6 O (2 at 2.26, 2 at 2.50 and 2 at 2.55 Å) [NaO₆ octahedron, uneven bonds, angles 74 to 100°]", "Na3": "6 O (4 at 2.30 and 2 at 2.31 Å) [NaO₆ octahedron, angles 75 to 104°]", "Pd": "6 O (2 at 1.95, 2 at 2.02 and 2 at 2.06 Å) [PdO₆ octahedron, angles 80 to 95°]", "O1": "1 Pd at 1.95 Å and 5 Na at 2.26 to 2.55 Å", "O2": "2 Pd at 2.02 and 2.06 Å (100° apart) and 4 Na (1 at 2.28, 1 at 2.30 and 2 at 2.50 Å)"}, "shortest_distances_of_other_pairs_Å": {"Na–Na": 3.09, "Pd–Pd": 3.12, "Na–Pd": 3.17}, "lowest_mixture_of_other_formulas": [{"formula": "Na2PdO3", "space_group": "Fddd", "share_of_atoms": 0.75, "formation_energy_eV_per_atom": -1.252, "structure_is_by_analogy": true}, {"formula": "Na2O2", "space_group": "P-62m", "share_of_atoms": 0.25, "formation_energy_eV_per_atom": -1.196, "structure_is_from": "the Materials Project"}], "energy_above_that_mixture_meV_per_atom": 73}, "structure": {"cell": {"a": 5.657, "b": 6.414, "c": 5.389, "beta": 109.57}, "sites": [["Na", "2e", 0, 0.119, 0.25], ["Na", "2e", 0, 0.6194, 0.25], ["Na", "2f", 0.5, 0.3817, 0.25], ["Pd", "2f", 0.5, 0.8772, 0.25], ["O", "4g", 0.2758, 0.3343, 0.5343], ["O", "4g", 0.2993, 0.1044, 0.9974]], "relaxed_in": "r²SCAN", "before_relaxation": {"source": "a calculated one from the Alexandria database", "space_group": "P2/c", "cell": {"a": 5.761, "b": 6.547, "c": 5.482, "beta": 109.64}, "sites": [["Na", "2e", 0, 0.12, 0.25], ["Na", "2e", 0, 0.6218, 0.25], ["Na", "2f", 0.5, 0.3812, 0.25], ["Pd", "2f", 0.5, 0.8775, 0.25], ["O", "4g", 0.2747, 0.3348, 0.5353], ["O", "4g", 0.2996, 0.1032, 0.9965]]}}, "notes_on_the_results": {"notes": ["Through its 6 O, Na1 shares edges with 8 Na and 4 Pd, and corners with 4 Na (Na–O–Na 163 to 165°) and 2 Pd. Through its 6 O, Na2 shares edges with 10 Na and 2 Pd, and corners with 2 Na (Na–O–Na 162°) and 4 Pd. Through its 6 O, Na3 shares edges with 8 Na and 4 Pd, and corners with 6 Na (Na–O–Na 162 to 165°). Through its 6 O, Pd shares edges with 10 Na and 2 Pd, and corners with 6 Na.", "The relaxed crystal is itself among the listed phases, one from Alexandria."]}, "run_times": {"relaxation_and_ground_state": ["The learned potential PET-MAD, first guess at the structure, which DFT may not use (16 atoms): 9 s on 4 vCPUs (AMD EPYC).", "r²SCAN single point, 2 runs (16 atoms): 19 s (144 k-points, light settings) and 23 s (48 k-points, spin-polarised) on 4 vCPUs (Intel Xeon).", "r²SCAN single point, 20 runs (spin-polarised): from 7 s (32 atoms, 72 k-points, light settings) to 55 s (32 atoms, 90 k-points, light settings) on 16 vCPUs, summing to 7.4 min.", "r²SCAN relaxation, 2 runs (spin-polarised): 11 s (16 atoms, 192 k-points, 6 steps) and 2.0 min (32 atoms, 240 k-points, 5 steps) on 16 vCPUs.", "r²SCAN single point with band energies, 3 runs (16 atoms, 480 k-points, spin-polarised): from 28 s (bands at 33 k-points) to 70 s (bands at 369 k-points) on 16 vCPUs (Intel Xeon), summing to 2.5 min.", "Together these used 3.3 vCPU-hours."]}}